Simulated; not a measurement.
{"formula": "ZrTi2CuN", "space_group": "P4/mmm", "property": "Bader charges", "method": {"name": "r²SCAN, with Bader's analysis of the density", "program": "our DFT code", "known_error": "In our tests on over 100 crystals, our DFT code's and VASP's mean charges of an element differed by 0.01 e in the median, and by about 0.3 e at most, in perchlorates, where our DFT code's match a calculation with all the electrons."}, "notes": ["A Bader charge is not an oxidation state: in a salt it's usually smaller, and in an alloy it also counts how the atoms share the space.", "Our own script averages the atoms' charges, and gives any maximum of the density on a bond between two like atoms of a non-metal or metalloid to those atoms.", "Electrons between the atoms, as in an electride, count as an atom's unless the density has a maximum there."], "caution": "The crystal's structure or ground state is in some doubt; see the notes after the results.", "values": {"mean_charges_e": {"Zr": 1.44, "Ti": 1.17, "Cu": -1.68, "N": -2.1}, "mean_basin_volumes_Å3": {"Zr": 14.7, "Ti": 12.0, "Cu": 22.8, "N": 11.7}}, "structure": {"cell": {"a": 4.068, "c": 4.432}, "sites": [["Zr", "1a", 0, 0, 0], ["Ti", "2e", 0, 0.5, 0.5], ["Cu", "1c", 0.5, 0.5, 0], ["N", "1b", 0, 0, 0.5]], "relaxed_in": "r²SCAN", "starting_structure": "a calculated one from the Alexandria database"}, "ground_state": {"method": "r²SCAN", "program": "our DFT code", "energy_above_hull_meV_per_atom": 91, "magnetic_order": "antiferromagnetic"}, "notes_on_the_results": {"notes": ["The remaining notes are on the crystal's structure and ground state.", "DFT often gives a metal weak moments that the real one lacks, so this one's may not be real."]}, "run_times": {"this_property": ["Our DFT code, r²SCAN single point with Bader charges (10 atoms, 576 k-points, spin-polarised): 2.0 min on 4 vCPUs (Intel Xeon)."]}}